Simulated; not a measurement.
{"formula": "Ni3Pt3Al2", "space_group": "Pmmm", "property": "phonon-limited electrical resistivity", "method": {"name": "An attempt at harmonic phonons and their coupling to each spin's electrons by linear response in PBEsol, without spin–orbit coupling, and then at the Boltzmann equation with the spins held as they came out, whose result our own script scales to the converged plasma energies", "program": "dft"}, "notes": ["Ni and Pt are ordered here on sites with like surroundings, over which a real sample may mix them at random. The resistivity is the ordered model's. Scattering by disorder is left out, and can far outweigh the phonons', so the disordered alloy's may be many times higher.", "Magnons and disorder of the spins are left out. They add to the resistivity and mix the two spins' currents, the more so the nearer the ordering temperature is, which isn't calculated here. Spin–orbit coupling, which mixes the spins, is left out too, and may matter with Pt.", "These numbers are for spins that are held in order, which can itself make directions differ. If the real crystal orders only below 300 K, or not at all, then at 300 K its current isn't polarised, and any disordered moments may scatter more than the phonons do.", "It's in PBEsol since we don't run r²SCAN's linear response on magnets.", "The remaining notes are on the crystal's structure and ground state.", "r²SCAN can give a metal moments that are too large, or that the real one lacks, and can choose the wrong order."], "caution": "Some of these results are doubtful; see the notes after them.", "values": {"resistivity_300K_microohm_cm": null}, "structure": {"cell": {"a": 3.787, "b": 3.839, "c": 7.139}, "sites": [["Ni", "1a", 0, 0, 0], ["Ni", "2s", 0.5, 0, 0.2427], ["Pt", "1c", 0, 0, 0.5], ["Pt", "1f", 0.5, 0.5, 0], ["Pt", "1h", 0.5, 0.5, 0.5], ["Al", "2r", 0, 0.5, 0.2453]], "relaxed_in": "r²SCAN", "starting_structure": "a calculated one from the Alexandria database"}, "ground_state": {"method": "r²SCAN", "program": "dft", "energy_above_hull_meV_per_atom": 16, "magnetic_order": "ferromagnetic"}, "notes_on_the_results": {"notes": ["No value is given. PBEsol loses or turns 43% of its moments, so the response would be of another state than the ground state's. Either state may be the real one.", "Its moments change by 34% with the smearing and k-points of the linear response, so they are too fragile for it. The run's numbers follow all the same. They may be far off.", "The DFT code relaxed the crystal again in PBEsol, starting from the ground state's magnetic order, where its volume is 1.2% smaller. The moments within its atoms' spheres are 42% below the ground state's, and its net moment is 1.10 μB per formula unit, against the ground state's 1.74. Linear response gave its harmonic phonons and their coupling to each spin's electrons, on a mesh that stands for a supercell 11 Å wide.", "With the spins held as they came out, the Boltzmann equation gives a perfect crystal 25.5 μΩ cm from phonons at 300 K, as the inverse of its mean conductivity. It is 27.8 along a, 25.8 along b and 23.2 along c. The mean free path, weighted by the current, is 5.05 nm.", "Carriers, in PBEsol: those of the majority spin have a plasma energy of 2.60 eV and 0.37 states per eV per atom, with λ = 0.22 and λ_tr = 0.28. Those of the minority have a plasma energy of 3.04 eV and 0.59 states per eV per atom, with λ = 0.44 and λ_tr = 0.50. λ_tr counts each collision by how much it turns the current.", "By Ziman's formula, each spin's conductivity goes as its plasma energy squared over λ_tr. If only phonons scatter, and no collision flips a spin, the current's spin polarisation is then +13%.", "By Drude's formula, the resistivity is scaled from the plasma energies on the Fermi surface's mesh to the converged ones. On half as many points along each axis of that mesh, it differs by up to 3%. For a spin that carries much of the current, the density of states on the mesh for the Fermi surface is 4% above the converged one, so λ is probably about as much too high. The phonons' own mesh wasn't refined. At q = (0, 0.5, 0), q = (0, 0.5, 0.5), q = (0.5, 0, 0), q = (0.5, 0, 0.5), q = (0.5, 0.5, 0) and q = (0.5, 0.5, 0.5) in the reciprocal axes of the cell that is given, where a distortion would double the primitive cell, the phonons are merely interpolated, so an instability there could be missed."], "on_the_method": {"known_error": "It leaves out magnons and disorder of the spins, and in our tests it gave 0.24 to 0.79 times the measured resistivities of seven magnets that are ordered at 300 K, and Fe's current a polarisation of 21%, against 77% measured in a film (arXiv:2412.20531). Those runs had passed the checks that this one failed."}}, "run_times": {"this_property": ["PBEsol single point, 2 runs (8 atoms, spin-polarised): 14 s (90 k-points) and 66 s (810 k-points) on 4 vCPUs (Intel Xeon).", "PBEsol relaxation (8 atoms, 392 k-points, spin-polarised, 5 steps): 9 s on 16 vCPUs (Intel Xeon).", "PBEsol DFPT electron–phonon coupling with its ground state and Boltzmann resistivity (8 atoms, 486 k-points, 18-point q-mesh, 9,216-point fine k- and q-mesh, spin-polarised): 58 min on 60 vCPUs (Intel Xeon).", "Together these used 58 vCPU-hours."]}}